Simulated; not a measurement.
{"formula": "Mg8AuGa2", "space_group": "Immm", "property": "orbital make-up of the electronic states", "method": {"name": "r²SCAN, with Löwdin's projections of the states", "program": "our DFT code", "known_error": "In our tests on 61 crystals, our DFT code and VASP agreed within 0.05 eV on a centre and 1 point on a share nine times in ten, but another choice of orbitals often changes a share by 10 to 60% of itself, and typically moves a centre by 0.1 eV, or by 0.3 for an early metal's d and 0.7 for a metal's p."}, "notes": ["Our DFT code projects the states on free atoms' orbitals, made orthogonal by Löwdin's method, and our own script averages over energy, so counts and shares are approximate.", "A shell's centre is the mean energy of the middle 80% of its filled states, over all its element's atoms, and its marks are the means around their 10% and 90% points. Its count includes its share of the bonds, so a formally empty shell has one too.", "Energies are from the Fermi level, and states are counted down to −12 eV, or −17 for Ga 4s and Ga 4p. A shell may have gaps between its marks, so its centre is a mean and needn't be a level. Weight in a distant band can pull a mark far out, and the centre too.", "Densities of states are of both spins, and are converged to about 5%, except beside narrow peaks and in dips. Those at the Fermi level are averaged over about 0.1 eV, so beside a steep edge they take in its tail.", "These states are calculated without spin–orbit coupling, which would split Au 5d."], "caution": "Some of these results are doubtful; see the notes after them.", "values": {"filled_shells": {"Au 5d": {"electrons_per_atom": 9.8, "centre_eV": -5.29, "lower_mark_eV": -5.6, "upper_mark_eV": -4.6}, "Ga 4s": {"electrons_per_atom": 1.7, "centre_eV": -6.53, "lower_mark_eV": -8.4, "upper_mark_eV": -2.6}, "Ga 4p": {"electrons_per_atom": 3.9, "centre_eV": -2.57, "lower_mark_eV": -5.0, "upper_mark_eV": -0.7}}, "states_at_the_fermi_level_per_eV_per_atom": 0.29, "mean_states_per_eV_per_atom_in_ranges_from_the_fermi_level": {"−1.5 to 0 eV": 0.3, "−0.3 to 0 eV": 0.28, "0 to 0.3 eV": 0.29, "0 to 1.5 eV": 0.31}, "shares_at_the_fermi_level_percent": {"Ga 4p": 29, "Ga 4s": 3, "Au 5d": 1, "the rest": 66}, "states_at_the_fermi_level_per_eV_per_atom_of_its_element": {"Au 5d": 0.046, "Ga 4s": 0.048, "Ga 4p": 0.46}}, "structure": {"cell": {"a": 4.575, "b": 6.964, "c": 13.65}, "sites": [["Mg", "4g", 0, 0.2776, 0], ["Mg", "4i", 0, 0, 0.1624], ["Mg", "8l", 0, 0.2299, 0.3485], ["Au", "2b", 0, 0.5, 0.5], ["Ga", "4j", 0.5, 0, 0.3193]], "relaxed_in": "r²SCAN", "starting_structure": "a calculated one from the Alexandria database"}, "ground_state": {"method": "r²SCAN", "program": "our DFT code", "energy_above_hull_meV_per_atom": 43, "magnetic_order": "none"}, "notes_on_the_results": {"notes": ["Within 1.5 eV of the Fermi level the density of states, per eV and atom and averaged over about 0.1 eV, is highest (0.39) at the lower end of that range. Within 1.5 eV of the Fermi level it is lowest (0.26) at +0.35 eV.", "The rest of the states lies in shells that aren't named, such as most elements' outer s, or in no orbital, as between the atoms. At the Fermi level it is so large that the named shells are a poor description. Most metals' empty p shells aren't projected on, so their neighbours' counts and shares take in part of that weight."]}, "run_times": {"this_property": ["Our DFT code, r²SCAN single point with density of states (11 atoms, 8×8×8 k-mesh, 15×15×15 k-mesh for the density of states): 41 s on 16 vCPUs (AMD EPYC)."]}}